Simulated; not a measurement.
{"formula": "MnScN2", "space_group": "C2/m", "property": "orbital make-up of the electronic states", "method": {"name": "r²SCAN, with Löwdin's projections of the states", "program": "our DFT code", "known_error": "In our tests on 61 crystals, our DFT code and VASP agreed within 0.05 eV on a centre and 1 point on a share nine times in ten, but another choice of orbitals often changes a share by 10 to 60% of itself, and typically moves a centre by 0.1 eV, or by 0.3 for an early metal's d and 0.7 for a metal's p."}, "notes": ["Our DFT code projects the states on free atoms' orbitals, made orthogonal by Löwdin's method, and our own script averages over energy, so counts and shares are approximate.", "A shell's centre is the mean energy of the middle 80% of its filled states, over all its element's atoms, and its marks are the means around their 10% and 90% points. Its count includes its share of the bonds, so a formally empty shell has one too.", "What a shell has below the lowest energy that is counted, as in the 2s bands of N, O and F, is left out, so its count can be short.", "Energies are from the valence-band top, and states are counted down to −12 eV. A shell may have gaps between its marks, so its centre is a mean and needn't be a level. Weight in a distant band can pull a mark far out, and the centre too.", "The shares of the highest filled and the lowest empty state are means over any states that are degenerate with them. Those within 0.3 eV can differ, since a flatter band nearby can outweigh that state.", "The rest of the states lies in shells that aren't named, such as most elements' outer s, or in no orbital, as between the atoms. Most metals' empty p shells aren't projected on, so their neighbours' counts and shares take in part of that weight.", "The d shell of Sc is wide enough to take in part of the neighbours' states, so its weight in the filled states can be too high.", "The remaining notes are on the crystal's structure and ground state.", "r²SCAN can choose the wrong magnetic order, or give one to a crystal that really has none."], "caution": "The crystal's structure or ground state is in some doubt; see the notes after the results.", "structure": {"cell": {"a": 5.249, "b": 3.198, "c": 5.133, "beta": 105.99}, "sites": [["Mn", "2a", 0, 0, 0], ["Sc", "2d", 0, 0.5, 0.5], ["N", "4i", 0.2381, 0, 0.7593]], "relaxed_in": "r²SCAN", "starting_structure": "a calculated one from the Alexandria database"}, "values": {"filled_shells": {"Mn 3d": {"electrons_per_atom": 5.1, "centre_eV": -3.36, "lower_mark_eV": -5.3, "upper_mark_eV": -0.9}, "Sc 3d": {"electrons_per_atom": 1.4, "centre_eV": -3.82, "lower_mark_eV": -5.7, "upper_mark_eV": -1.7}, "N 2p": {"electrons_per_atom": 4.3, "centre_eV": -3.81, "lower_mark_eV": -5.7, "upper_mark_eV": -1.5}}, "shares_within_0.3_eV_of_the_valence_band_top_percent": {"Mn 3d": 48, "N 2p": 40, "Sc 3d": 6, "the rest": 5}, "shares_within_0.3_eV_of_the_conduction_band_bottom_percent": {"Mn 3d": 55, "Sc 3d": 32, "N 2p": 8, "the rest": 5}, "shares_of_the_highest_filled_state_percent": {"Mn 3d": 45, "N 2p": 38, "Sc 3d": 9, "the rest": 8}, "shares_of_the_lowest_empty_state_percent": {"Mn 3d": 57, "Sc 3d": 34, "N 2p": 4, "the rest": 5}}, "ground_state": {"method": "r²SCAN", "program": "our DFT code", "energy_above_hull_meV_per_atom": 82, "magnetic_order": "antiferromagnetic", "kind_of_order_is_decided_in_this_method": false}, "notes_on_the_results": {"notes": ["The remaining notes are on the crystal's structure and ground state.", "The crystal's relaxation began in space group R-3m with 4 atoms in the primitive cell, and didn't keep that symmetry.", "The magnetic order is undecided, since the states that were compared may fill their orbitals differently.", "Against the structure on which the magnetic orders were first compared, the lowest one's relaxation strains the crystal by up to 5.2% and shifts atoms by up to 0.08 Å.", "Without a U, the gap in r²SCAN of a compound with moments on an open d shell can be several times too narrow."]}, "run_times": {"this_property": ["Our DFT code, r²SCAN single point with density of states (8 atoms, 600 k-points, 3,564-point k-mesh for the density of states, spin-polarised): 28 s on 16 vCPUs (AMD EPYC)."]}}